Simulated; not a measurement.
{"formula": "CaNi3O4", "space_group": "Pm-3n", "property": "surface energy and band edges", "of": {"face": "(1 1 1)", "terminations": ["Ni3O4, with Ca at 0.78 Å beneath it as cut", "Ca, with Ni3O4 at 0.78 Å beneath it as cut"]}, "method": {"name": "r²SCAN+U (U = 2.4 eV on Ni) on a slab", "program": "dft"}, "notes": ["The slab's two sides differ, so its energy and stress are their means, and any pair of numbers is in the order of the terminations.", "With a U, the d or f electrons at a face may have several states, and no other was sought.", "The slab is bare and stoichiometric. A learned potential (PET-OMat) chose its cut.", "The remaining notes are on the crystal's structure and ground state.", "In a compound of low-spin Fe, Co or Ni without moments, the gap in r²SCAN+U can be too wide as well as too narrow."], "caution": "Some of these results are doubtful; see the notes after them.", "values": {"mean_surface_energy_J_per_m2": null, "ionisation_energy_eV": null, "electron_affinity_eV": null}, "structure": {"cell": {"a": 5.404}, "sites": [["Ca", "2a", 0, 0, 0], ["Ni", "6c", 0.25, 0, 0.5], ["O", "8e", 0.25, 0.25, 0.25]], "relaxed_in": "r²SCAN+U (U = 2.4 eV on Ni)", "starting_structure": "a guess, made by putting other elements into another crystal's structure, and relaxing or resizing it with learned potentials", "slab": {"atoms": 96, "thickness_A": 18.7, "surface_cell": {"a": 7.64, "b": 7.64, "gamma": 60.0}}}, "ground_state": {"method": "r²SCAN+U", "program": "dft", "energy_above_hull_meV_per_atom": 248, "magnetic_order": "none"}, "notes_on_the_results": {"notes": ["As cut, the slab has an electric field inside, from a polar cut or from charge that passes between its sides, and it wasn't relaxed. Another termination of this face needn't have one. Such a field tilts a slab's levels, and makes its energy depend on its thickness. So its figures are unreliable, and none is given as a value.", "The cut breaks 11.9 Ca–O (2.34 Å) and 11.9 Ni–O (1.91 Å) bonds per nm², besides 5.9 Ni–Ni (2.70 Å) contacts, for the two new faces together."], "on_the_method": {"known_error": "None applies, since it gives no value."}}, "run_times": {"this_property": ["The learned potential PET-OMat, first guess at the structure, which DFT may not use (16 atoms): 9 s on 4 vCPUs (AMD EPYC).", "The learned potential PET-OMat, screening and relaxations of candidate slabs, 3 runs (at most 128 atoms): from 1.7 min (1 face) to 5.0 min (7 faces) on 16 vCPUs (AMD EPYC), summing to 8.7 min.", "r²SCAN+U relaxation in a fixed cell, 7 runs (cell with vacuum): from 49 s (64 atoms, 9 k-points, 6 steps) to 2.9 min (192 atoms, 6 k-points, 3 steps) on 16 vCPUs (AMD EPYC), summing to 12 min.", "r²SCAN+U single point, 13 runs: from 17 s (48 atoms, 9 k-points, cell with vacuum) to 4.3 min (96 atoms, 64 k-points, cell with vacuum) on 16 vCPUs (AMD EPYC), summing to 22 min.", "r²SCAN+U single point, 2 runs (16 atoms): 20 s (176 k-points) and 38 s (216 k-points) on 4 vCPUs (AMD EPYC).", "r²SCAN+U single point with band energies, 3 runs (cell with vacuum): from 2.6 min (80 atoms, 24 k-points, bands at 22 k-points) to 8.3 min (192 atoms, 12 k-points, bands at 17 k-points) on 16 vCPUs (AMD EPYC), summing to 17 min.", "r²SCAN+U single point with band energies (16 atoms, 108 k-points, bands at 1 k-point): 11 s on 4 vCPUs (AMD EPYC).", "HSE06 single point, 3 runs: from 23 s (16 atoms, 108 k-points) to 3.5 min (64 atoms, 9 k-points, cell with vacuum) on 16 vCPUs (AMD EPYC), summing to 5.8 min.", "Together these used 18 vCPU-hours.", "These runs were for 4 cuts of its faces together."]}}